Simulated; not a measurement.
{"formula": "Ag2Hg2I3", "space_group": "C2/m", "property": "orbital make-up of the electronic states", "method": {"name": "r²SCAN+rVV10, with Löwdin's projections of the states", "program": "our DFT code", "known_error": "In our tests on 61 crystals, our DFT code and VASP agreed within 0.05 eV on a centre and 1 point on a share nine times in ten, but another choice of orbitals often changes a share by 10 to 60% of itself, and typically moves a centre by 0.1 eV, or by 0.3 for an early metal's d and 0.7 for a metal's p."}, "notes": ["Our DFT code projects the states on free atoms' orbitals, made orthogonal by Löwdin's method, and our own script averages over energy, so counts and shares are approximate.", "A shell's centre is the mean energy of the middle 80% of its filled states, over all its element's atoms, and its marks are the means around their 10% and 90% points. Its count includes its share of the bonds, so a formally empty shell has one too.", "Energies are from the Fermi level, and states are counted down to −12 eV, or −17 for Hg 5d and I 5p. A shell may have gaps between its marks, so its centre is a mean and needn't be a level. Weight in a distant band can pull a mark far out, and the centre too.", "Densities of states are of both spins, and are converged to about 5%, except beside narrow peaks and in dips. Those at the Fermi level are averaged over about 0.1 eV, so beside a steep edge they take in its tail.", "These states are calculated without spin–orbit coupling, which would split Hg 5d and I 5p."], "caution": "Some of these results are doubtful; see the notes after them.", "structure": {"cell": {"a": 13.629, "b": 4.556, "c": 10.116, "beta": 128.34}, "sites": [["Ag", "4i", 0.1713, 0, 0.9266], ["Hg", "4i", 0.21, 0, 0.3962], ["I", "2a", 0, 0, 0], ["I", "4i", 0.3929, 0, 0.2752]], "relaxed_in": "r²SCAN+rVV10", "starting_structure": "a calculated one from the Alexandria database"}, "values": {"filled_shells": {"Ag 4d": {"electrons_per_atom": 9.9, "centre_eV": -3.82, "lower_mark_eV": -4.9, "upper_mark_eV": -2.1}, "Hg 5d": {"electrons_per_atom": 10.0, "centre_eV": -6.51, "lower_mark_eV": -7.3, "upper_mark_eV": -5.8}, "I 5p": {"electrons_per_atom": 5.5, "centre_eV": -2.66, "lower_mark_eV": -4.9, "upper_mark_eV": -1.0}}, "states_at_the_fermi_level_per_eV_per_atom": 0.12, "mean_states_per_eV_per_atom_in_ranges_from_the_fermi_level": {"−1.5 to 0 eV": 0.61, "−0.3 to 0 eV": 0.12, "0 to 0.3 eV": 0.13, "0 to 1.5 eV": 0.083}, "shares_at_the_fermi_level_percent": {"I 5p": 23, "Ag 4d": 2, "Hg 5d": 2, "the rest": 74}, "states_at_the_fermi_level_per_eV_per_atom_of_its_element": {"Ag 4d": 0.008, "Hg 5d": 0.007, "I 5p": 0.064}}, "ground_state": {"method": "r²SCAN+rVV10", "program": "our DFT code", "energy_above_hull_meV_per_atom": 106, "magnetic_order": "none"}, "notes_on_the_results": {"notes": ["Within 1.5 eV of the Fermi level the density of states, per eV and atom and averaged over about 0.1 eV, is highest (1.20) at −1.15 eV. Within 1.5 eV of the Fermi level it is lowest (0.052) at the upper end of that range.", "The rest of the states lies in shells that aren't named, such as most elements' outer s, or in no orbital, as between the atoms. At the Fermi level it is so large that the named shells are a poor description. Most metals' empty p shells aren't projected on, so their neighbours' counts and shares take in part of that weight."]}, "run_times": {"this_property": ["Our DFT code, r²SCAN+rVV10 single point with density of states (7 atoms, 9×9×9 k-mesh, 16×16×16 k-mesh for the density of states): 2.2 min on 16 vCPUs (Intel Xeon)."]}}